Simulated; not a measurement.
{"material": "YS on 6H-SiC(000-1)", "family": "contacts to silicon carbide", "design": {"semiconductor": "6H-SiC", "face": "(000-1)", "contact": "YS"}, "name": "YS on 6H-SiC(000-1)", "semiconductor": "6H-SiC", "semiconductor_face": "(000-1)", "contact": "YS", "contact_structure": "relaxed from COD 1539528", "contact_space_group": "Fm-3m", "spin": "none, so any magnetic order is left out", "terminating_element": null, "segregated_element": null, "method": "Periodic cells of alternating semiconductor and contact, each with two interfaces and its own orientation of the contact, which takes the strain. The learned potential PET-MAD chose each cell's endings and arrangement. Our DFT code then relaxed all but the semiconductor's middle in r²SCAN (PAW, 480 eV). A barrier joins r²SCAN's Fermi level to the bulk's HSE06 band edges through the electrostatic potential in that middle, with spin–orbit coupling in the valence edge. It is the named face's, and the interface energy is the mean of that face's and the opposite one's. The interface energy is against the bulk semiconductor and the strained contact, whose strain energy is the learned potential's, at the chemical potentials given, which are in the middle of any range that is left free, and against the pure element for any added atoms. That with no reservoir has each cell at the potentials that favour it least, of those that the two crystals allow. A relaxation has settled once its forces are under 0.12 eV/Å and the next step promises under 0.03 eV, or once they are under 0.35 eV/Å and two steps have gained under 0.03 eV.", "check_against_measurements": {"summary": "This method failed its comparison with measurements on such contacts. Against 8 published barriers of cleanly laid or reacted contacts on bare 6H-SiC, it was 0.39 eV off (root mean square), and 0.18 eV too high on average. Seven more, on oxygen-covered 3C-SiC, were 0.71 eV too low. Over all 15, the difference between two contacts was 0.51 eV off, which is worse than the 0.41 eV of predicting none, and had the right sign in only 12 of 23 pairs that differ by 0.2 eV or more. Most compounds, and interface energies, are unchecked. The calculated gaps are 0.11 to 0.14 eV under the measured ones in Hara's thesis (Kyoto University). So these values are this method's, and aren't known to be a real contact's.", "properties": {}}, "notes": ["with one cell, the barrier is that of the arrangement found, and another search could give a different one", "on this polar face the barrier is rough, as the potential's slope in the semiconductor's middle is followed in a straight line to the face", "every interface is clean and at 0 K; the search lets the outer 3 to 4 Å of each crystal mix, which for a reactive metal can take up most or all of the contact, as that may be only 11 Å thick", "the search is short and can miss the lowest arrangement, and the barriers have no image lowering or band bending", "the k-mesh is shifted to leave out the zone's centre, so states at a band's very edge aren't sampled; a negative barrier means that the Fermi level lies in the band, and its size is rough", "VASP supplied the band edges' small steps from the k-mesh to the true extrema, and the spin–orbit shift", "the search could add or remove outer atoms, so the element that meets the contact needn't be the one that usually ends this face"], "caution": "Some of these results are doubtful; see the notes after them.", "electron_barrier_eV": 2.74, "hole_barrier_eV": 0.17, "hse06_band_gap_eV": 2.91, "interface_energy_J_per_m2": 1.42, "interface_energy_with_no_reservoir_J_per_m2": 1.42, "values_are": "means over the cells", "cells_without_a_result": 0, "barrier_standard_error_eV": 0.27, "barrier_standard_error_is": "from the 0.27 eV by which such a contact's cells usually scatter", "chemical_potentials_against_the_elements_eV": {"Si": -0.36, "C": -0.36, "Y": -2.28, "S": -2.28}, "cells": [{"contact_face": "(100)", "contact_strains_percent": [0.2, -3.6], "area_angstrom2": 73.8, "formula": "C81S25Si81Y25", "electron_barrier_eV": 2.74, "hole_barrier_eV": 0.17, "interface_energy_J_per_m2": 1.42, "rough_electron_barrier_at_the_opposite_face_eV": 1.13, "k_mesh": [6, 2, 1], "largest_force_eV_per_angstrom": 0.113, "relaxation_settled": true, "thickest_mixed_layer_angstrom": 0.0, "contact_atoms": 50, "contact_atoms_over_3.6_angstrom_from_the_semiconductors": 33, "structure_from_the_learned_potential": {"lattice_angstrom": [[4.615, 2.664, 0.0], [-9.23, 10.658, 0.0], [0.032, 2.226, 38.26]], "species": ["S", "S", "S", "S", "S", "Y", "Y", "Y", "Y", "Y", "S", "S", "S", "S", "S", "Y", "Y", "Y", "Y", "Y", "Si", "Si", "Si", "Si", "Si", "Si", "Si", "Si", "Si", "C", "C", "C", "C", "C", "C", "C", "C", "C", "Si", "Si", "Si", "Si", "Si", "Si", "Si", "Si", "Si", "C", "C", "C", "C", "C", "C", "C", "C", "C", "Si", "Si", "Si", "Si", "Si", "Si", "Si", "Si", "Si", "C", "C", "C", "C", "C", "C", "C", "C", "C", "Si", "Si", "Si", "Si", "Si", "Si", "Si", "Si", "Si", "C", "C", "C", "C", "C", "C", "C", "C", "C", "Si", "Si", "Si", "Si", "Si", "Si", "Si", "Si", "Si", "C", "C", "C", "C", "C", "C", "C", "C", "C", "Si", "Si", "Si", "Si", "Si", "Si", "Si", "Si", "Si", "C", "C", "C", "C", "C", "C", "C", "C", "C", "Si", "Si", "Si", "Si", "Si", "Si", "Si", "Si", "Si", "C", "C", "C", "C", "C", "C", "C", "C", "C", "Si", "Si", "Si", "Si", "Si", "Si", "Si", "Si", "Si", "C", "C", "C", "C", "C", "C", "C", "C", "C", "Si", "Si", "Si", "Si", "Si", "Si", "Si", "Si", "Si", "C", "C", "C", "C", "C", "C", "C", "C", "C", "Y", "Y", "Y", "Y", "Y", "S", "S", "S", "S", "S", "Y", "Y", "Y", "Y", "Y", "S", "S", "S", "S", "S", "Y", "Y", "Y", "Y", "Y", "S", "S", "S", "S", "S"], "cartesian_positions_angstrom": [[0.164, 3.898, -16.522], [-2.608, 8.696, -16.52], [3.856, 2.836, -16.512], [-6.298, 9.76, -16.506], [-3.525, 4.969, -16.504], [-2.144, 2.567, -16.614], [-4.915, 7.363, -16.601], [-1.217, 6.299, -16.581], [-3.99, 11.093, -16.582], [1.548, 1.503, -16.581], [-2.184, 2.562, -13.881], [-4.937, 7.326, -13.861], [-1.19, 6.323, -13.851], [-4.018, 11.114, -13.845], [1.559, 1.49, -13.845], [-3.463, 4.999, -13.094], [3.838, 2.889, -13.019], [-6.287, 9.71, -12.988], [0.108, 3.839, -12.913], [-2.699, 8.711, -12.908], [-1.565, 4.457, -10.433], [-3.072, 7.066, -10.422], [-0.013, 1.78, -10.426], [-4.612, 9.755, -10.418], [-0.002, 7.122, -10.396], [-7.719, 9.814, -10.396], [-6.131, 12.399, -10.392], [-6.167, 7.128, -10.383], [1.541, 4.426, -10.378], [-0.019, 3.559, -9.781], [-3.076, 8.863, -9.78], [-6.167, 8.904, -9.763], [3.083, 3.539, -9.759], [1.538, 6.214, -9.758], [-1.531, 6.217, -9.762], [-4.626, 6.236, -9.75], [1.529, 0.919, -9.753], [-4.596, 11.526, -9.752], [-0.006, 3.558, -7.881], [-3.074, 8.876, -7.879], [-1.538, 6.217, -7.877], [1.539, 6.218, -7.871], [-6.157, 8.893, -7.871], [-4.618, 6.223, -7.867], [3.081, 3.549, -7.869], [1.534, 0.899, -7.87], [-4.608, 11.54, -7.869], [-1.536, 2.664, -7.252], [-4.616, 8.001, -7.251], [-3.071, 10.652, -7.253], [-0.0, 5.33, -7.253], [1.534, 2.674, -7.252], [-1.539, 7.992, -7.252], [-3.077, 5.332, -7.251], [-4.611, 13.32, -7.249], [-6.156, 10.666, -7.249], [-6.154, 10.66, -5.352], [-4.614, 7.997, -5.353], [-3.074, 10.656, -5.354], [-3.076, 5.33, -5.354], [-1.538, 7.993, -5.354], [-1.536, 2.665, -5.354], [0.0, 5.329, -5.354], [0.002, -0.001, -5.352], [1.538, 2.668, -5.354], [1.538, 0.89, -4.721], [-6.153, 8.883, -4.721], [-4.613, 11.544, -4.721], [-4.615, 6.219, -4.722], [-3.075, 8.881, -4.72], [1.539, 6.217, -4.722], [-1.538, 6.217, -4.722], [3.078, 3.552, -4.721], [0.0, 3.553, -4.72], [1.538, 0.888, -2.831], [-6.153, 8.882, -2.831], [-4.615, 11.546, -2.831], [-4.615, 6.217, -2.831], [-3.077, 8.882, -2.831], [1.538, 6.217, -2.831], [-1.538, 6.217, -2.831], [3.077, 3.553, -2.831], [0.0, 3.553, -2.831], [0.0, 1.776, -2.204], [-7.692, 9.77, -2.204], [-6.153, 12.434, -2.204], [-1.538, 9.77, -2.204], [-4.615, 9.77, -2.204], [0.0, 7.105, -2.204], [-3.077, 7.105, -2.204], [1.538, 4.441, -2.204], [-1.538, 4.441, -2.204], [0.0, 1.776, -0.317], [-7.692, 9.77, -0.317], [-6.153, 12.434, -0.317], [-1.538, 9.77, -0.317], [-4.615, 9.77, -0.317], [0.0, 7.105, -0.317], [-3.077, 7.105, -0.317], [1.538, 4.441, -0.317], [-1.538, 4.441, -0.317], [-6.153, 10.658, 0.307], [-4.615, 7.993, 0.307], [-3.077, 10.658, 0.307], [-3.077, 5.329, 0.307], [-1.538, 7.993, 0.307], [-1.538, 2.664, 0.307], [0.0, 5.329, 0.307], [0.0, 0.0, 0.307], [1.538, 2.664, 0.307], [-6.153, 10.658, 2.2], [-4.615, 7.993, 2.2], [-3.077, 10.658, 2.2], [-3.077, 5.329, 2.2], [-1.538, 7.993, 2.2], [-1.538, 2.664, 2.2], [0.0, 5.329, 2.2], [0.0, 0.0, 2.2], [1.538, 2.664, 2.2], [0.0, 1.776, 2.831], [-7.692, 9.77, 2.831], [-6.153, 12.434, 2.831], [-1.538, 9.77, 2.831], [-4.615, 9.77, 2.831], [0.0, 7.105, 2.831], [-3.077, 7.105, 2.831], [1.538, 4.441, 2.831], [-1.538, 4.441, 2.831], [0.0, 1.772, 4.728], [-7.692, 9.771, 4.728], [-6.156, 12.431, 4.726], [-1.535, 9.766, 4.728], [-4.614, 9.768, 4.726], [-0.001, 7.104, 4.728], [-3.079, 7.101, 4.725], [1.54, 4.437, 4.728], [-1.538, 4.44, 4.727], [1.537, 0.888, 5.357], [-6.153, 8.88, 5.345], [-4.617, 11.547, 5.341], [-4.614, 6.213, 5.356], [-3.075, 8.876, 5.341], [1.537, 6.215, 5.345], [-1.541, 6.218, 5.347], [3.078, 3.546, 5.348], [0.0, 3.549, 5.345], [-4.622, 11.552, 7.239], [-3.073, 8.867, 7.238], [0.001, 3.545, 7.244], [-3.08, 3.551, 7.244], [-6.152, 8.879, 7.242], [-1.547, 6.225, 7.25], [3.082, 3.536, 7.251], [1.536, 0.892, 7.269], [-4.61, 6.208, 7.269], [-3.09, 10.646, 7.815], [-0.014, 5.327, 7.831], [-1.543, 2.648, 7.832], [-6.15, 10.656, 7.85], [-4.612, 7.993, 7.85], [-3.063, 5.319, 7.869], [1.54, 2.676, 7.871], [-1.539, 7.997, 7.879], [-9.224, 10.65, 7.879], [-3.126, 10.625, 9.701], [-0.041, 5.292, 9.727], [-1.587, 2.644, 9.729], [-6.155, 10.617, 9.766], [-4.645, 8.009, 9.767], [-3.042, 5.305, 9.811], [1.54, 2.702, 9.813], [-9.178, 10.665, 9.832], [-1.502, 8.028, 9.831], [-6.217, 8.841, 10.335], [1.501, 6.163, 10.372], [-0.06, 3.545, 10.376], [-4.553, 6.229, 10.383], [1.582, 0.932, 10.388], [-4.609, 11.524, 10.441], [-3.085, 8.891, 10.443], [3.125, 3.54, 10.452], [-1.522, 6.256, 10.454], [-3.378, 7.197, 12.258], [-6.209, 12.096, 12.264], [-0.686, 2.342, 12.382], [0.164, 6.181, 12.39], [-2.638, 10.889, 12.424], [-4.929, 9.565, 13.381], [-2.096, 4.759, 13.388], [1.562, 3.761, 13.393], [-8.526, 10.672, 13.412], [-1.15, 8.555, 13.41], [-4.889, 9.587, 16.089], [-2.115, 4.794, 16.107], [1.579, 3.728, 16.115], [-1.188, 8.526, 16.129], [-8.572, 10.658, 16.131], [-2.582, 10.919, 16.118], [0.193, 6.127, 16.117], [-0.728, 2.395, 16.125], [-6.265, 11.991, 16.134], [-3.495, 7.194, 16.132], [-0.728, 2.396, 18.936], [-6.266, 11.988, 18.943], [-3.495, 7.191, 18.941], [0.194, 6.126, 18.929], [-2.576, 10.921, 18.931], [-8.574, 10.656, 18.914], [-4.884, 9.589, 18.892], [-2.113, 4.794, 18.889], [1.579, 3.728, 18.906], [-1.189, 8.526, 18.911]]}, "structure_relaxed_in_r2scan": {"lattice_angstrom": [[4.615, 2.664, 0.0], [-9.23, 10.658, 0.0], [0.027, 2.229, 38.251]], "species": ["S", "S", "S", "S", "S", "Y", "Y", "Y", "Y", "Y", "S", "S", "S", "S", "S", "Y", "Y", "Y", "Y", "Y", "Si", "Si", "Si", "Si", "Si", "Si", "Si", "Si", "Si", "C", "C", "C", "C", "C", "C", "C", "C", "C", "Si", "Si", "Si", "Si", "Si", "Si", "Si", "Si", "Si", "C", "C", "C", "C", "C", "C", "C", "C", "C", "Si", "Si", "Si", "Si", "Si", "Si", "Si", "Si", "Si", "C", "C", "C", "C", "C", "C", "C", "C", "C", "Si", "Si", "Si", "Si", "Si", "Si", "Si", "Si", "Si", "C", "C", "C", "C", "C", "C", "C", "C", "C", "Si", "Si", "Si", "Si", "Si", "Si", "Si", "Si", "Si", "C", "C", "C", "C", "C", "C", "C", "C", "C", "Si", "Si", "Si", "Si", "Si", "Si", "Si", "Si", "Si", "C", "C", "C", "C", "C", "C", "C", "C", "C", "Si", "Si", "Si", "Si", "Si", "Si", "Si", "Si", "Si", "C", "C", "C", "C", "C", "C", "C", "C", "C", "Si", "Si", "Si", "Si", "Si", "Si", "Si", "Si", "Si", "C", "C", "C", "C", "C", "C", "C", "C", "C", "Si", "Si", "Si", "Si", "Si", "Si", "Si", "Si", "Si", "C", "C", "C", "C", "C", "C", "C", "C", "C", "Y", "Y", "Y", "Y", "Y", "S", "S", "S", "S", "S", "Y", "Y", "Y", "Y", "Y", "S", "S", "S", "S", "S", "Y", "Y", "Y", "Y", "Y", "S", "S", "S", "S", "S"], "cartesian_positions_angstrom": [[0.161, 3.895, -16.37], [-2.604, 8.693, -16.372], [3.87, 2.84, -16.339], [-6.286, 9.763, -16.351], [-3.515, 4.969, -16.337], [-2.147, 2.561, -16.46], [-4.912, 7.36, -16.469], [-1.208, 6.302, -16.472], [-3.978, 11.096, -16.464], [1.563, 1.509, -16.465], [-2.208, 2.521, -13.694], [-4.96, 7.34, -13.716], [-1.182, 6.316, -13.782], [-3.968, 11.093, -13.74], [1.586, 1.518, -13.755], [-3.467, 5.012, -13.092], [3.915, 2.846, -12.966], [-6.262, 9.747, -12.875], [0.09, 3.816, -12.75], [-2.688, 8.698, -12.774], [-1.603, 4.475, -10.432], [-3.076, 7.024, -10.427], [0.001, 1.75, -10.423], [-4.612, 9.776, -10.4], [-0.013, 7.119, -10.462], [-7.771, 9.834, -10.422], [-6.134, 12.348, -10.434], [-6.15, 7.128, -10.329], [1.552, 4.438, -10.288], [-0.031, 3.553, -9.828], [-3.079, 8.85, -9.817], [-6.183, 8.912, -9.798], [3.079, 3.519, -9.782], [1.526, 6.21, -9.744], [-1.532, 6.216, -9.74], [-4.631, 6.226, -9.735], [1.526, 0.914, -9.718], [-4.6, 11.521, -9.714], [-0.006, 3.558, -7.882], [-3.071, 8.872, -7.882], [-1.536, 6.217, -7.874], [1.534, 6.217, -7.862], [-6.162, 8.898, -7.875], [-4.619, 6.221, -7.863], [3.082, 3.54, -7.87], [1.534, 0.899, -7.859], [-4.608, 11.538, -7.856], [-1.535, 2.66, -7.266], [-4.619, 8.005, -7.266], [-3.067, 10.648, -7.257], [-0.002, 5.324, -7.252], [1.532, 2.677, -7.254], [-1.541, 7.992, -7.251], [-3.078, 5.331, -7.247], [-4.614, 13.319, -7.242], [-6.157, 10.663, -7.244], [-6.155, 10.658, -5.35], [-4.615, 8.0, -5.355], [-3.072, 10.654, -5.352], [-3.077, 5.329, -5.351], [-1.541, 7.993, -5.352], [-1.534, 2.664, -5.355], [-0.001, 5.326, -5.352], [-0.0, -0.001, -5.348], [1.536, 2.67, -5.351], [1.538, 0.892, -4.726], [-6.153, 8.882, -4.726], [-4.613, 11.544, -4.727], [-4.616, 6.22, -4.73], [-3.077, 8.881, -4.725], [1.539, 6.214, -4.73], [-1.538, 6.217, -4.726], [3.076, 3.554, -4.727], [-0.002, 3.553, -4.725], [1.538, 0.888, -2.831], [-6.153, 8.882, -2.831], [-4.615, 11.546, -2.831], [-4.615, 6.217, -2.831], [-3.077, 8.882, -2.831], [1.538, 6.217, -2.831], [-1.538, 6.217, -2.831], [3.077, 3.553, -2.831], [0.0, 3.553, -2.831], [0.0, 1.776, -2.204], [-7.692, 9.77, -2.204], [-6.153, 12.434, -2.204], [-1.538, 9.77, -2.204], [-4.615, 9.77, -2.204], [0.0, 7.105, -2.204], [-3.077, 7.105, -2.204], [1.538, 4.441, -2.204], [-1.538, 4.441, -2.204], [0.0, 1.776, -0.317], [-7.692, 9.77, -0.317], [-6.153, 12.434, -0.317], [-1.538, 9.77, -0.317], [-4.615, 9.77, -0.317], [0.0, 7.105, -0.317], [-3.077, 7.105, -0.317], [1.538, 4.441, -0.317], [-1.538, 4.441, -0.317], [-6.153, 10.658, 0.307], [-4.615, 7.993, 0.307], [-3.077, 10.658, 0.307], [-3.077, 5.329, 0.307], [-1.538, 7.993, 0.307], [-1.538, 2.664, 0.307], [0.0, 5.329, 0.307], [0.0, 0.0, 0.307], [1.538, 2.664, 0.307], [-6.153, 10.658, 2.2], [-4.615, 7.993, 2.2], [-3.077, 10.658, 2.2], [-3.077, 5.329, 2.2], [-1.538, 7.993, 2.2], [-1.538, 2.664, 2.2], [0.0, 5.329, 2.2], [0.0, 0.0, 2.2], [1.538, 2.664, 2.2], [0.0, 1.776, 2.831], [-7.692, 9.77, 2.831], [-6.153, 12.434, 2.831], [-1.538, 9.77, 2.831], [-4.615, 9.77, 2.831], [0.0, 7.105, 2.831], [-3.077, 7.105, 2.831], [1.538, 4.441, 2.831], [-1.538, 4.441, 2.831], [0.001, 1.774, 4.726], [-7.692, 9.773, 4.727], [-6.155, 12.434, 4.724], [-1.536, 9.767, 4.727], [-4.615, 9.77, 4.724], [-0.001, 7.107, 4.726], [-3.077, 7.104, 4.723], [1.539, 4.439, 4.726], [-1.539, 4.442, 4.726], [1.538, 0.891, 5.353], [-6.153, 8.882, 5.342], [-4.618, 11.549, 5.338], [-4.612, 6.216, 5.353], [-3.076, 8.878, 5.338], [1.537, 6.217, 5.342], [-1.54, 6.22, 5.343], [3.079, 3.55, 5.344], [-0.001, 3.551, 5.342], [-4.622, 11.554, 7.231], [-3.073, 8.87, 7.231], [0.001, 3.549, 7.237], [-3.078, 3.555, 7.236], [-6.151, 8.882, 7.237], [-1.545, 6.227, 7.241], [3.082, 3.541, 7.242], [1.536, 0.895, 7.259], [-4.61, 6.212, 7.26], [-3.09, 10.65, 7.814], [-0.013, 5.332, 7.834], [-1.541, 2.651, 7.836], [-6.151, 10.662, 7.854], [-4.61, 7.995, 7.855], [-3.061, 5.324, 7.868], [1.542, 2.68, 7.87], [-1.538, 7.999, 7.876], [-9.224, 10.654, 7.875], [-3.12, 10.633, 9.682], [-0.038, 5.297, 9.717], [-1.586, 2.65, 9.72], [-6.155, 10.616, 9.761], [-4.651, 8.015, 9.764], [-3.05, 5.301, 9.794], [1.53, 2.702, 9.796], [-9.186, 10.666, 9.807], [-1.508, 8.027, 9.807], [-6.213, 8.848, 10.34], [1.512, 6.166, 10.379], [-0.055, 3.558, 10.383], [-4.568, 6.22, 10.392], [1.562, 0.928, 10.397], [-4.6, 11.526, 10.443], [-3.083, 8.903, 10.445], [3.113, 3.539, 10.463], [-1.53, 6.252, 10.464], [-3.333, 7.177, 12.174], [-6.208, 12.147, 12.182], [-0.695, 2.35, 12.341], [0.164, 6.171, 12.348], [-2.658, 10.879, 12.378], [-4.942, 9.562, 13.449], [-2.09, 4.751, 13.468], [1.557, 3.776, 13.466], [-8.513, 10.693, 13.48], [-1.128, 8.563, 13.475], [-4.888, 9.588, 16.06], [-2.11, 4.795, 16.102], [1.583, 3.73, 16.096], [-1.183, 8.526, 16.093], [-8.571, 10.664, 16.103], [-2.58, 10.919, 16.247], [0.196, 6.129, 16.253], [-0.725, 2.398, 16.259], [-6.261, 11.993, 16.266], [-3.492, 7.196, 16.267], [-0.727, 2.398, 19.078], [-6.261, 11.991, 19.076], [-3.497, 7.192, 19.078], [0.198, 6.13, 19.07], [-2.575, 10.925, 19.066], [-8.57, 10.659, 18.978], [-4.882, 9.592, 18.965], [-2.109, 4.796, 18.978], [1.581, 3.731, 18.973], [-1.19, 8.526, 18.969]]}}], "notes_on_the_results": {"notes": ["at hole barriers under 0.48 eV the Fermi level is inside r²SCAN's own valence band, whose holes may hold the barrier up"]}, "run_times": ["structure search with the learned potential PET-MAD, 3 runs (165 to 212 atoms): 723 to 1,138 s each on 16 vCPUs (AMD EPYC).", "r²SCAN relaxation in our DFT code (212 atoms): 535 s on 16 vCPUs (AMD EPYC).", "r²SCAN single point in our DFT code (212 atoms): 349 s on 16 vCPUs (AMD EPYC)."]}